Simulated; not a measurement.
{"formula": "V5Ge2Si", "space_group": "I4/mcm", "property": "magnetic moments under pressure", "method": {"name": "r²SCAN, from cells of slightly less and more volume with the shape and atoms relaxed, at 0 K", "program": "dft", "known_error": "In our tests of r²SCAN on three strongly magnetic metals, the net moment's fall with pressure was within 12% of the measured one in two of them, but three times too small in YFe₂, and in 29 crystals whose d ln m/d ln V was 1 or more, another meta-GGA found no magnetic order in half, and typically differed by a factor of two in the rest."}, "caution": "The crystal's structure or ground state is in some doubt; see the notes after the results.", "values": {"log_moment_slope_with_log_volume": 11.5, "hydrostatic_bulk_modulus_GPa": 151}, "structure": {"cell": {"a": 9.516, "c": 4.745}, "sites": [["V", "4b", 0, 0.5, 0.25], ["V", "16k", 0.0744, 0.2219, 0], ["Ge", "8h", 0.1656, 0.6656, 0], ["Si", "4a", 0, 0, 0.25]], "relaxed_in": "r²SCAN", "starting_structure": "a guess, made by putting other elements into another crystal's structure, and relaxing or resizing it with learned potentials"}, "ground_state": {"method": "r²SCAN", "program": "dft", "energy_above_hull_meV_per_atom": 0, "magnetic_order": "antiferromagnetic"}, "notes_on_the_results": {"notes": ["With 2% less and more volume (steps of 0.02 in ln V), and the shape and atoms relaxed, in the same magnetic order, the pressure changes by +3.17 and −2.87 GPa, which is a bulk modulus of 151 GPa. Each 1% of volume changes a by 0.32% and c by 0.36%.", "The integral of the spin density's size, which is 0.48 μB per atom, changes by −25.29% when squeezed and by +20.60% when stretched, so d ln m/d ln V is 11.47.", "The remaining notes are on the crystal's structure and ground state.", "DFT often gives a metal weak moments that the real one lacks, so this one's may not be real."]}, "run_times": {"this_property": ["r²SCAN relaxation in a fixed cell, 6 runs (16 atoms, 648 k-points, spin-polarised): from 39 s (1 step) to 76 s (3 steps) on 16 vCPUs (AMD EPYC), summing to 5.8 min."]}}